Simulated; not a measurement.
{"formula": "BaB2O4", "space_group": "R-3c", "property": "Seebeck coefficient against doping and temperature", "of": {"carriers": "holes"}, "method": {"name": "Boltzmann equation at a constant relaxation time, on HSE06's bands with spin–orbit coupling, as our own script fitted them to its levels and r²SCAN's", "program": "The DFT code and BoltzTraP2 26.3.1", "known_error": "In our only tests with gaps over 1 eV in r²SCAN, on three oxides and TiCoSb, whose gaps reach 2.2 eV, it fell short of all 14 measured coefficients, typically by a third. Our checks add no k-points between the lines that a note describes, so a value can occasionally be off by several times what they show, above all where many bands cross near an edge, as in a supercell."}, "notes": ["Each mass is that of one parabolic band with as many holes and the same conductivity or Seebeck coefficient.", "While one sign of carrier conducts, the coefficient depends on how the relaxation time changes with energy, and not on its length. The second set of values has scattering in proportion to the density of states, which in doped crystals missed measurements by more, nearly always falling short, and sometimes had the wrong sign.", "The highest power factor is sought among the dopings of 10¹⁷ to 10²¹ per cm³ that give the coefficient the carriers' own sign, and leave the Fermi level within 0.5 eV of the gap.", "Doping only moves the Fermi level in the static crystal's bands, which is crude at 10²¹ per cm³. Phonon drag and polarons are left out, and whether the crystal can be so doped or so heated isn't calculated.", "The remaining notes are on the crystal's structure and ground state.", "A real form can lie above another if it is made at high pressure or temperature. DFT can also misrank two forms, as r²SCAN puts rutile above anatase, and hcp Co above bcc.", "The gap in r²SCAN is typically 20 to 30% too narrow, by our tests."], "caution": "Some of these results are doubtful; see the notes after them.", "values": {"net_doping_per_cm3": [1e+18, 1e+19, 1e+20, 1e+21], "seebeck_coefficient_microvolt_per_K": {"300 K": [713, 514, 315, 112], "600 K": [750, 551, 352, 148], "900 K": [773, 575, 376, 174]}, "seebeck_coefficient_with_scattering_by_density_of_states_microvolt_per_K": {"300 K": [700, 501, 302, 95], "600 K": [739, 540, 341, 138], "900 K": [767, 569, 370, 169]}, "seebeck_coefficient_by_axis_microvolt_per_K": {"a": {"300 K": [712, 513, 314, 111], "600 K": [748, 549, 350, 146], "900 K": [770, 572, 373, 171]}, "c": {"300 K": [766, 567, 368, 168], "600 K": [810, 612, 413, 212], "900 K": [837, 639, 440, 240]}}, "conductivity_over_relaxation_time_1e18_per_ohm_m_s": {"300 K": [0.0088, 0.088, 0.88, 7.8], "600 K": [0.0061, 0.061, 0.6, 5.2], "900 K": [0.0043, 0.043, 0.43, 3.8]}, "conductivity_over_relaxation_time_by_axis_1e18_per_ohm_m_s": {"a": {"300 K": [0.013, 0.13, 1.3, 11], "600 K": [0.0089, 0.088, 0.87, 7.5], "900 K": [0.0062, 0.062, 0.62, 5.4]}, "c": {"300 K": [0.00054, 0.0054, 0.055, 0.62], "600 K": [0.00059, 0.0059, 0.059, 0.6], "900 K": [0.00057, 0.0057, 0.057, 0.56]}}, "fermi_level_below_the_valence_band_top_eV": {"300 K": [-0.17, -0.11, -0.05, 0.03], "600 K": [-0.38, -0.26, -0.14, 0.0], "900 K": [-0.6, -0.42, -0.24, -0.05]}, "conductivity_mass_in_electron_masses": {"300 K": [3.2, 3.2, 3.2, 3.6], "600 K": [4.6, 4.6, 4.7, 5.4], "900 K": [6.5, 6.5, 6.6, 7.5]}, "seebeck_mass_in_electron_masses": {"300 K": [5.5, 5.5, 5.3, 4.1], "600 K": [3.6, 3.6, 3.6, 3.0], "900 K": [2.9, 2.9, 2.9, 2.5]}, "highest_power_factor_over_relaxation_time_1e10_W_per_m_K2_s": {"300 K": 13, "600 K": 13, "900 K": 12}, "doping_at_that_power_factor_per_cm3": {"300 K": 4e+20, "600 K": 6e+20, "900 K": 8e+20}, "seebeck_coefficient_at_that_power_factor_microvolt_per_K": {"300 K": 188, "600 K": 197, "900 K": 198}, "gap_of_these_bands_eV": 6.19}, "structure": {"cell": {"a": 7.247, "c": 39.425}, "sites": [["Ba", "6a", 0, 0, 0.25], ["Ba", "12c", 0, 0, 0.1506], ["B", "36f", 0.0347, 0.2115, 0.4621], ["O", "36f", 0.0098, 0.2704, 0.7974], ["O", "36f", 0.0333, 0.2051, 0.5388]], "relaxed_in": "r²SCAN", "starting_structure": "a measured one from the Crystallography Open Database"}, "ground_state": {"method": "r²SCAN", "program": "dft", "energy_above_hull_meV_per_atom": 8, "magnetic_order": "none"}, "notes_on_the_results": {"notes": ["The bands are r²SCAN's, corrected by a fit to HSE06's own levels at 34 k-points. Near the edges the fit misses a point that is left out of it by about 3 meV, on average.", "The bands have a gap of 6.19 eV, against a gap of 5.07 eV in r²SCAN with spin–orbit coupling.", "The sums count the calculated bands' states within 1.2 eV of the band edges, with BoltzTraP2's limit on the Fermi function's argument (fd._FD_XMAX) set to 60. For the second set, our script finds the mean squared velocity at each energy in bins of 0.005 meV, on up to eight randomly shifted k-meshes.", "BoltzTraP2 interpolated the bands from 131 k-points that symmetry leaves distinct, and misses further points near the edges by about 2 meV. The crystal's lattice planes lie up to 13.1 Å apart, so each k-point near a band edge was put on a line of 12 across the zone, at right angles to those planes. As a check, the sums were repeated with lines of half as many, and with a Fourier series that is smoother from one line to the next, each time with other random shifts. That changes the given tables of Seebeck coefficients and conductivities by 4% or less, with a coefficient's size taken as at least 86 μV/K and at most 500.", "The values without an axis are for grains of all orientations side by side. It can conduct under 5% as well along c as it does at best, so the coefficient there is of little use.", "The remaining notes are on the crystal's structure and ground state.", "The crystal lies 8 meV per atom above another structure of this formula, one from our own calculations in space group P2_1/c."]}, "run_times": {"this_property": ["r²SCAN+SOC single point with band energies, 5 runs (42 atoms, 25 k-points): from 16 s (bands at 4 k-points) to 86 s (bands at 64 k-points) on 16 vCPUs, summing to 2.8 min.", "Gaussian-process model of a hybrid's correction to the bands, 3 runs: 1 to 2 s each on 4 vCPUs (Intel Xeon), summing to 4 s.", "HSE06+SOC single point with band energies, 5 runs (42 atoms, 16 k-points, bands at 6 k-points, light settings): 3.6 to 6.5 min each on 16 vCPUs, summing to 25 min.", "r²SCAN+SOC single point with band energies, 2 runs (42 atoms, 25 k-points): 1.8 min (bands at 41 k-points) and 3.2 min (bands at 40 k-points) on 16 vCPUs (Intel Xeon).", "BoltzTraP2, band interpolation and Boltzmann transport, 3 runs (42 atoms, 23 bands): from 18 s (77 irreducible k-points) to 25 s (131 irreducible k-points) on 4 vCPUs (AMD EPYC), summing to 64 s.", "Together these used 8.9 vCPU-hours."]}}